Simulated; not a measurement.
{"formula": "Bi14WO24", "space_group": "P1", "property": "second-order optical susceptibility", "method": {"name": "r²SCAN perturbation theory to third order, for the electrons at low frequency with the ions held", "program": "The DFT code, with our own scripts for the figures over directions", "known_error": "In our tests on 17 crystals with gaps over 1.5 eV in r²SCAN, a main entry was typically 15% from the one measured with infrared light and at worst 3 times it, in NaNO₂, and small entries were far rougher."}, "notes": ["The response has local fields but no excitons, and keeps r²SCAN's own gap, which is about 3.2 eV on its k-mesh, though a mesh can miss the band edges.", "d is half of χ⁽²⁾, in Voigt's notation with x along a, y along b and z normal to both. Symmetry, and Kleinman's at low frequency, gives the entries that aren't listed, and all change sign in the inverted crystal.", "A powder's d is Kurtz and Perry's root mean square over orientations, which ignores phase matching. The largest d is a size, without its sign.", "Miller's ratio is the powder's d over the cube of the mean linear susceptibility.", "Where a cation has a lone pair, as Pb, Bi and Sn can, r²SCAN can greatly overstate the polar distortion, as it did in PbTiO₃ and Sn₂P₂S₆.", "The tests that give the known error had no compound of Bi.", "The values leave out spin–orbit coupling.", "The remaining notes are on the crystal's structure and ground state.", "With spin–orbit coupling a gap in r²SCAN is usually too narrow, so it needn't be nearer the real one than the gap without."], "caution": "The crystal's structure or ground state is in some doubt; see the notes after the results.", "values": {"powder_d_pm_per_V": 1.28, "largest_d_with_pump_and_harmonic_polarised_alike_pm_per_V": 2.47, "light_polarised_for_that_d": "at θ = 13° from z and φ = 2° from x", "d_pm_per_V": {"d33": -2.17, "d13": -0.88, "d32": 0.79, "d31": 0.67, "d16": 0.64, "d12": -0.58, "d22": -0.39, "d11": 0.3, "d14": -0.08, "d23": -0.03}, "refractive_indices_for_light_polarised": {"at θ = 77° from z and φ = 84° from x": 2.256, "at θ = 88° from z and φ = −7° from x": 2.26, "at θ = 13° from z and φ = −104° from x": 2.279}, "miller_ratio_pm_per_V": 0.018}, "structure": {"cell": {"a": 8.773, "b": 8.8, "c": 10.597, "alpha": 114.23, "beta": 114.21, "gamma": 89.84}, "sites": [["Bi", "1a", 0, 0, 0], ["Bi", "1a", 0.0245, 0.4951, 0.3381], ["Bi", "1a", 0.0817, 0.9403, 0.6553], ["Bi", "1a", 0.1195, 0.4359, 0.0056], ["Bi", "1a", 0.2098, 0.872, 0.3162], ["Bi", "1a", 0.2791, 0.3493, 0.6588], ["Bi", "1a", 0.3452, 0.7786, 0.0061], ["Bi", "1a", 0.4249, 0.2823, 0.3375], ["Bi", "1a", 0.4896, 0.7442, 0.6555], ["Bi", "1a", 0.6183, 0.6896, 0.3416], ["Bi", "1a", 0.6874, 0.1558, 0.6603], ["Bi", "1a", 0.7745, 0.6607, -0.0007], ["Bi", "1a", 0.8266, 0.0866, 0.3356], ["Bi", "1a", 0.9086, 0.5609, 0.6925], ["W", "1a", 0.54, 0.1918, 0.9698], ["O", "1a", 0.0141, 0.6211, 0.1609], ["O", "1a", 0.0412, 0.033, 0.4832], ["O", "1a", 0.0638, 0.403, 0.5131], ["O", "1a", 0.1016, 0.8205, 0.8466], ["O", "1a", 0.1576, 0.518, 0.846], ["O", "1a", 0.1776, 0.3402, 0.244], ["O", "1a", 0.2252, 0.7109, 0.4849], ["O", "1a", 0.2555, 0.9786, 0.1557], ["O", "1a", 0.3127, 0.6776, 0.1627], ["O", "1a", 0.3793, 0.222, 0.4908], ["O", "1a", 0.4244, 0.3452, 0.0391], ["O", "1a", 0.4349, 0.5921, 0.7539], ["O", "1a", 0.4428, 0.0998, 0.7641], ["O", "1a", 0.5566, 0.8886, 0.494], ["O", "1a", 0.5527, 0.5485, 0.5], ["O", "1a", 0.5371, 0.0273, 0.0267], ["O", "1a", 0.6703, 0.8464, 0.245], ["O", "1a", 0.7538, 0.2874, 0.0369], ["O", "1a", 0.7362, 0.2216, 0.5088], ["O", "1a", 0.7988, 0.7623, 0.8463], ["O", "1a", 0.8593, 0.4635, 0.8468], ["O", "1a", 0.8854, 0.7263, 0.5078], ["O", "1a", 0.9345, 0.0957, 0.7559], ["O", "1a", 0.9517, 0.9145, 0.154]], "relaxed_in": "r²SCAN", "starting_structure": "a calculated one from the Materials Project"}, "ground_state": {"method": "r²SCAN", "program": "dft", "energy_above_hull_meV_per_atom": 5, "magnetic_order": "none"}, "notes_on_the_results": {"notes": ["The remaining notes are on the crystal's structure and ground state.", "The crystal's relaxation moved far from the starting structure.", "Learned potentials relaxed some other structures of this formula and put them higher, and DFT didn't calculate them, so one may still be lower.", "The ground state's band edges weren't searched for again with spin–orbit coupling, so its gap with that may be too wide.", "Without spin–orbit coupling, a wide gap in r²SCAN of an oxide of Bi is typically within about 10% of the measured edge of absorption."]}, "run_times": {"this_property": ["r²SCAN DFPT Raman tensors and χ⁽²⁾ with their ground state (39 atoms, 2×2×2 k-mesh, 3×3×3 k-mesh for the density and further k-points of its own for the field's response): 25 min on 16 vCPUs (Intel Xeon)."]}}